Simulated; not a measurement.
{"formula": "KCaCuF6", "space_group": "Imma", "property": "effective masses", "method": {"name": "r²SCAN without spin–orbit coupling or phonons, as the bare bands' conductivity masses, averaged over each edge's carriers at 300 K", "program": "The DFT code and BoltzTraP2 26.3.1"}, "notes": ["A carrier's mass is the harmonic mean over directions.", "The distance to the next band is the least at one k-point, among the states within 0.1 eV of the edge.", "The moments are held in their order, which a real crystal may have lost at 300 K. Another order, even of nearly the same energy, can halve or double a heavy mass.", "Values are capped at 50 mₑ. A heavier mass is only rough, and the interpolation's noise can make it far too light.", "Coordinates of k are in the reciprocal axes of the conventional cell.", "The remaining notes are on the crystal's structure and ground state.", "r²SCAN can choose the wrong magnetic order, or give one to a crystal that really has none."], "caution": "Some of these results are doubtful; see the notes after them.", "values": {"electron_mass_mₑ": 6.1, "electron_masses_by_direction_mₑ": {"along b": 2.2, "along c": 39, "along a": "over 50"}, "electron_density_of_states_mass_mₑ": 12, "effective_density_of_conduction_states_at_300_K_per_cm3": 1e+21, "conduction_bottom_at": "near k = (0, 0.56, 0.17)", "distance_to_the_next_conduction_band_of_its_spin_eV": 0.63, "hole_mass_mₑ": 4.9, "hole_masses_by_direction_mₑ": {"along c": 2.7, "along a": 4.2, "along b": "over 50"}, "hole_density_of_states_mass_mₑ": 9.9, "effective_density_of_valence_states_at_300_K_per_cm3": 7.8e+20, "valence_top_at": "zone-boundary point k = (0.5, 0.5, 0)", "distance_to_the_next_valence_band_of_its_spin_eV": 0.59}, "structure": {"cell": {"a": 7.473, "b": 7.163, "c": 9.757}, "sites": [["K", "4e", 0, 0.25, 0.6542], ["Ca", "4c", 0.25, 0.25, 0.25], ["Cu", "4a", 0, 0, 0], ["F", "4e", 0, 0.25, 0.0625], ["F", "4e", 0, 0.25, 0.3692], ["F", "16j", 0.1764, 0.0338, 0.8666]], "relaxed_in": "r²SCAN", "starting_structure": "a calculated one from the Alexandria database"}, "ground_state": {"method": "r²SCAN", "program": "dft", "energy_above_hull_meV_per_atom": 26, "magnetic_order": "antiferromagnetic"}, "notes_on_the_results": {"notes": ["Electrons, whose edge lies at a point near k = (0, 0.56, 0.17): 2.21 mₑ along b, 39.3 along c and 64 along a, with a harmonic mean of 6.07. Their density-of-states mass, with all bands and valleys, is 12.0 mₑ. At the edge's own wavevector, the next band of its spin lies 0.78 eV higher. Among the states within 0.1 eV of the edge, that vertical distance falls to about 0.63 eV.", "Holes, whose edge lies at the zone-boundary point k = (0.5, 0.5, 0): 2.66 mₑ along c, 4.25 along a and 380 along b, with a harmonic mean of 4.88. Their density-of-states mass, with all bands and valleys, is 9.92 mₑ. At the edge's own wavevector, the next band of its spin lies 0.74 eV lower. Among the states within 0.1 eV of the edge, that vertical distance falls to about 0.59 eV.", "The gap of these bands, 1.38 eV, is well under HSE06's, 3.47, but HSE06 can overstate the gaps of such compounds, so either may be the nearer.", "The remaining notes are on the crystal's structure and ground state.", "Without a U, the gap in r²SCAN of a compound with moments on an open d shell can be several times too narrow."], "on_the_method": {"known_error": "We have no test on magnets or on bands as narrow as its electrons' and holes', whose masses depend strongly on the functional, and whose real carriers often hop as small polarons."}}, "run_times": {"this_property": ["r²SCAN single point with band energies, 6 runs (18 atoms, 144 k-points, spin-polarised): from 25 s (bands at 1 k-point) to 93 s (bands at 320 k-points) on 16 vCPUs (Intel Xeon), summing to 5.4 min.", "BoltzTraP2, band interpolation and Boltzmann transport (18 atoms, 4 bands, 576 irreducible k-points): 6 s on 4 vCPUs (AMD EPYC).", "Together these used 86 vCPU-minutes."]}}